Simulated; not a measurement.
{"formula": "MgHfZr", "space_group": "I4mm", "property": "optical response and colour of a metal", "method": {"name": "r²SCAN", "program": "dft", "known_error": "In our tests on 21 metals, its reflectance near 633 nm missed the measured one by 4 percentage points in the median, but by 19 to 28 in copper, TiN and AuAl₂, and in an earlier test by 38 in VN."}, "notes": ["The spectrum is that of independent particles, without local fields or spin–orbit coupling. The free electrons' damping isn't calculated, but taken as 0.1 eV. The transitions between bands are smeared by 0.1 eV, and their lifetimes, which would smooth peaks and dips, are left out.", "A reflectance is a flat surface's at normal incidence, and the colour is that of its mirror reflection in daylight. They and ε are means over polarisations. The film is free-standing and has that mean ε, and the sunlight is AM1.5G. The sphere is far smaller than the wavelength, and a value for a range is a mean over photon energy. The dip is the lowest clear local minimum from 390 to 750 nm, and its place is only rough.", "The lowest plasmon is taken as the first energy at which ε₁ rises through zero with an ε₂ under 2, or under 5 if that zero is sharp. The strongest peak of energy loss can lie far higher. Over 8 eV ε₁ often grazes zero, so the plasmon can be many eV wide, and another zero could have counted. Its energy hasn't been tested against measurement."], "structure": {"cell": {"a": 3.074, "c": 14.616}, "sites": [["Mg", "2a", 0, 0, 0], ["Hf", "2a", 0, 0, 0.3263], ["Zr", "2a", 0, 0, 0.6776]], "relaxed_in": "r²SCAN", "starting_structure": "a calculated one from the Alexandria database"}, "values": {"unscreened_plasma_energy_of_free_electrons_eV": 3.19, "least_unscreened_plasma_energy_over_polarisations_eV": 2.52, "polarisation_of_plasmon_and_onset": "across c", "lowest_plasmon_eV": 13.63, "interband_onset_eV": null, "reflectance_percent": {"450 nm": 54, "550 nm": 58, "633 nm": 58, "650 nm": 58}, "permittivity_at_633_nm": {"ε1": -0.79, "ε2": 28}, "dip_in_reflectance": {"wavelength_nm": 460, "reflectance_percent": 54}, "interband_ε2": {"0.5 eV": 45, "0.75 eV": 44, "1 eV": 39, "1.25 eV": 31, "1.5 eV": 29, "2 eV": 27, "3 eV": 18, "5 eV": 7.6}, "plasmonic_quality_−ε1/ε2_at_633_nm": 0.03, "colour_CIELAB": {"L*": 80, "a*": 1, "b*": 2, "C*": 2}, "sunlight_absorbed_by_an_opaque_piece_percent": 41, "daylight_through_a_10_nm_film_percent": 20, "width_of_hyperbolic_range_eV": 0.0, "absorption_of_a_small_sphere_in_water_um2_per_um3": {"400 to 700 nm": 13, "700 to 1350 nm": 4.4}, "mean_interband_ε2_from_800_to_2500_nm": 38}, "ground_state": {"method": "r²SCAN", "program": "dft", "energy_above_hull_meV_per_atom": 28, "magnetic_order": "none"}, "notes_on_the_results": {"notes": ["The free electrons' plasma energy is 3.19 eV (3.5 across c and 2.5 along c). The plasmon is given for light polarised across c, where the crystal conducts best. That polarisation's ε₁ first rises through zero at 0.50 eV, but with an ε₂ of 48 that is too damped to count as a plasmon. The lowest zero that is sharp, or has little loss, is the plasmon at 13.63 eV. By axis, the lowest plasmons are: none under 8 eV (a zero at 0.50 eV is too damped) across c and 4.48 eV (a zero at 0.32 eV is too damped) along c.", "Up to 8 eV, the mean ε₂ of the transitions between bands has a local peak of 8.8 at 5.2 eV. For light polarised across c, the ε₂ of the transitions between bands is already over 1 at 0.3 eV, the lowest energy that is looked at, so no onset is given. A clear window, in which it stays under 1 just above the plasmon, is looked for only where the plasmon lies under 5 eV.", "At 633 nm, by axis, ε is 0.19 + 22i across c and −2.8 + 40i along c. Depending on the polarisation, it reflects 55% across c and 65% along c, a contrast of 10 points.", "Between 0.5 and 5 eV, a small sphere of it in water absorbs with its most prominent peak at 4.31 eV, where its cross-section for each volume is 78 μm² per μm³ and ε is −1.4 + 3.7i for the polarisation that absorbs most. The sphere's plasmon needs ε₁ near −3.5 and a small ε₂.", "From 4.48 eV to 5.23 eV, ε₁ is negative for one polarisation and positive for another, and that is the widest of several such stretches. But to count as hyperbolic it has to be larger in size than ε₂ in both, and no such range is 0.05 eV wide. Within that stretch it comes nearest at 4.70 eV, where ε is −2.3 + 6.0i across c and 1.8 + 4.7i along c."]}, "run_times": {"this_property": ["r²SCAN single point with independent-particle optics (3 atoms, 800 k-points, 400-point k-mesh for the optics, 56 bands, k·p interpolation between the k-points): 37 s on 4 vCPUs (AMD EPYC)."]}}